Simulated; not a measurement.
{"material": "amorphous Lu₀.₆Sr₀.₄O₀.₇₉N₀.₃₄ on GaN", "family": "amorphous insulators on GaN and silicon carbide", "design": {"channel": "GaN", "host": "Lu", "guest": "Sr", "share": 0.4, "nitrogen": 0.3}, "what": "one periodic stack of partly crystallised Lu₀.₆Sr₀.₄O₀.₇₉N₀.₃₄ and GaN(0001), with two interfaces", "formula": "Ga120Lu30Sr20H18N140O44", "method": "Quenched from the melt with the learned potential PET-MAD, and partly relaxed in r²SCAN with the channel's inner planes held. The barriers use this stack's line-up, HSE06 edges for the channel, and dielectric-dependent PBE0 edges for the vibrating glass. The channel is two mirrored halves, whose backs are capped with hydrogen and face each other across a gap.", "check_against_measurements": {"summary": "Barriers for holes were compared with 18 photoemission values from three groups, mostly of simple oxides on GaN. A change of insulator within one group's values was 0.63 eV off, against 1.03 eV for predicting no change, but among the metal oxides alone it was hardly better than predicting no change. Barriers for electrons failed the same check (1.6 eV off, no better than no change), and oxynitrides, the interface's own dipole and the other properties are unchecked.", "properties": {"barrier for holes": {"bar": "missed, with an error in a change of 0.63 eV, where 0.5 was allowed and predicting no change gives 1.03", "least_change_taken_as_resolved": "0.65 eV"}}, "failed": {"barrier for electrons": "an error in a change of 1.63 eV, against a bar of 0.50 and 1.60 for predicting no change"}}, "known_limit": "Against 12 measured cases on GaN and SiC, ten of this method's conduction edges were within about 0.8 eV, as often high as low. MgO's was about 3 eV too low, and that of an oxide of Al and Ti 1.5 eV too high. So a change in the barrier for electrons between insulators was no better than predicting none.", "caveats": ["By our own rule, a cell is partly crystallised if its cations' strongest Bragg peak is over half a perfect crystal's. Glassy ones have 0.15 to 0.4 of it, and some lie between.", "The hybrid's gaps of these glasses can miss those of real films by about 2 eV either way. Silica's is 9.9 eV against a measured 8.9 (Afanas'ev and Stesmans, 2000), and MgO's barriers on GaN are 2.3 eV for holes and 0.1 for electrons, against a measured 1.2 and 2.8 (Supardan and colleagues, 2019)."], "caution": "Some of these results are doubtful; see the notes after them.", "quench_ps": 13.8, "partly_crystallised": true, "strongest_bragg_peak_of_the_cations": 0.75, "barriers_ev": {"electrons": 0.501, "holes": -0.621}, "r2scan_gap_at_one_k_point_ev": 0.924, "largest_force_left_ev_angstrom": 0.296, "structure_from_learned_potential": {"lattice_angstrom": [[9.567, 5.524, 0.0], [-9.567, 5.524, 0.0], [0.0, 0.0, 48.797]], "sites_fractional": [["Ga", 0.0093, 0.5012, 0.5759], ["Ga", 0.1388, 0.8209, 0.5775], ["Ga", 0.9999, 0.007, 0.5668], ["Ga", 0.1617, 0.3254, 0.5766], ["Ga", 0.3305, 0.6779, 0.5761], ["Ga", 0.3352, 0.171, 0.5763], ["Ga", 0.4948, 0.5071, 0.575], ["Ga", 0.6751, 0.8324, 0.5797], ["Ga", 0.4989, 0.997, 0.5668], ["Ga", 0.6634, 0.3492, 0.5744], ["Ga", 0.8507, 0.6727, 0.5758], ["Ga", 0.8334, 0.1751, 0.5768], ["N", 0.1648, 0.6726, 0.5617], ["N", 0.3252, 0.9942, 0.5655], ["N", 0.1726, 0.1684, 0.5605], ["N", 0.3232, 0.5032, 0.5629], ["N", 0.5082, 0.8335, 0.5619], ["N", 0.4926, 0.3368, 0.5612], ["N", 0.6734, 0.6671, 0.5636], ["N", 0.8299, 0.0053, 0.563], ["N", 0.6629, 0.1738, 0.5632], ["N", 0.8411, 0.5016, 0.5621], ["N", 0.9976, 0.8419, 0.558], ["N", 0.9998, 0.3319, 0.5619], ["Ga", 0.1663, 0.667, 0.522], ["Ga", 0.329, 0.9989, 0.5218], ["Ga", 0.1692, 0.1691, 0.5205], ["Ga", 0.3313, 0.5, 0.5225], ["Ga", 0.501, 0.8298, 0.5213], ["Ga", 0.4989, 0.3342, 0.5215], ["Ga", 0.6683, 0.6668, 0.5229], ["Ga", 0.83, 1.0, 0.5216], ["Ga", 0.6691, 0.1703, 0.5214], ["Ga", 0.8355, 0.501, 0.522], ["Ga", 0.9996, 0.8326, 0.5194], ["Ga", 0.0007, 0.3338, 0.5221], ["N", 0.0, 0.5, 0.5086], ["N", 0.1667, 0.8333, 0.5086], ["N", 0.0, 0.0, 0.5086], ["N", 0.1667, 0.3333, 0.5086], ["N", 0.3333, 0.6667, 0.5086], ["N", 0.3333, 0.1667, 0.5086], ["N", 0.5, 0.5, 0.5086], ["N", 0.6667, 0.8333, 0.5086], ["N", 0.5, 0.0, 0.5086], ["N", 0.6667, 0.3333, 0.5086], ["N", 0.8333, 0.6667, 0.5086], ["N", 0.8333, 0.1667, 0.5086], ["Ga", 0.0, 0.5, 0.4685], ["Ga", 0.1667, 0.8333, 0.4685], ["Ga", 0.0, 0.0, 0.4685], ["Ga", 0.1667, 0.3333, 0.4685], ["Ga", 0.3333, 0.6667, 0.4685], ["Ga", 0.3333, 0.1667, 0.4685], ["Ga", 0.5, 0.5, 0.4685], ["Ga", 0.6667, 0.8333, 0.4685], ["Ga", 0.5, 0.0, 0.4685], ["Ga", 0.6667, 0.3333, 0.4685], ["Ga", 0.8333, 0.6667, 0.4685], ["Ga", 0.8333, 0.1667, 0.4685], ["N", 0.1667, 0.6667, 0.4554], ["N", 0.3333, 1.0, 0.4554], ["N", 0.1667, 0.1667, 0.4554], ["N", 0.3333, 0.5, 0.4554], ["N", 0.5, 0.8333, 0.4554], ["N", 0.5, 0.3333, 0.4554], ["N", 0.6667, 0.6667, 0.4554], ["N", 0.8333, 1.0, 0.4554], ["N", 0.6667, 0.1667, 0.4554], ["N", 0.8333, 0.5, 0.4554], ["N", 0.0, 0.8333, 0.4554], ["N", 1.0, 0.3333, 0.4554], ["Ga", 0.1667, 0.6667, 0.4153], ["Ga", 0.3333, 1.0, 0.4153], ["Ga", 0.1667, 0.1667, 0.4153], ["Ga", 0.3333, 0.5, 0.4153], ["Ga", 0.5, 0.8333, 0.4153], ["Ga", 0.5, 0.3333, 0.4153], ["Ga", 0.6667, 0.6667, 0.4153], ["Ga", 0.8333, 1.0, 0.4153], ["Ga", 0.6667, 0.1667, 0.4153], ["Ga", 0.8333, 0.5, 0.4153], ["Ga", 0.0, 0.8333, 0.4153], ["Ga", 1.0, 0.3333, 0.4153], ["N", 0.0, 0.5, 0.4022], ["N", 0.1667, 0.8333, 0.4022], ["N", 0.0, 0.0, 0.4022], ["N", 0.1667, 0.3333, 0.4022], ["N", 0.3333, 0.6667, 0.4022], ["N", 0.3333, 0.1667, 0.4022], ["N", 0.5, 0.5, 0.4022], ["N", 0.6667, 0.8333, 0.4022], ["N", 0.5, 0.0, 0.4022], ["N", 0.6667, 0.3333, 0.4022], ["N", 0.8333, 0.6667, 0.4022], ["N", 0.8333, 0.1667, 0.4022], ["Ga", 0.0, 0.5, 0.3621], ["Ga", 0.1667, 0.8333, 0.3621], ["Ga", 0.0, 0.0, 0.3621], ["Ga", 0.1667, 0.3333, 0.3621], ["Ga", 0.3333, 0.6667, 0.3621], ["Ga", 0.3333, 0.1667, 0.3621], ["Ga", 0.5, 0.5, 0.3621], ["Ga", 0.6667, 0.8333, 0.3621], ["Ga", 0.5, 0.0, 0.3621], ["Ga", 0.6667, 0.3333, 0.3621], ["Ga", 0.8333, 0.6667, 0.3621], ["Ga", 0.8333, 0.1667, 0.3621], ["N", 0.1667, 0.6667, 0.349], ["N", 0.3333, 1.0, 0.349], ["N", 0.1667, 0.1667, 0.349], ["N", 0.3333, 0.5, 0.349], ["N", 0.5, 0.8333, 0.349], ["N", 0.5, 0.3333, 0.349], ["N", 0.6667, 0.6667, 0.349], ["N", 0.8333, 1.0, 0.349], ["N", 0.6667, 0.1667, 0.349], ["N", 0.8333, 0.5, 0.349], ["N", 0.0, 0.8333, 0.349], ["N", 1.0, 0.3333, 0.349], ["H", 0.3333, 1.0, 0.3281], ["H", 0.1667, 0.1667, 0.3281], ["H", 0.3333, 0.5, 0.3281], ["H", 0.5, 0.8333, 0.3281], ["H", 0.6667, 0.6667, 0.3281], ["H", 0.6667, 0.1667, 0.3281], ["H", 0.8333, 0.5, 0.3281], ["H", 0.0, 0.8333, 0.3281], ["H", 1.0, 0.3333, 0.3281], ["Ga", 0.0001, 0.4894, 0.9968], ["Ga", 0.1801, 0.86, 0.0], ["Ga", 0.9979, 0.0132, 0.9978], ["Ga", 0.1881, 0.3405, 0.9974], ["Ga", 0.3308, 0.6769, 0.9986], ["Ga", 0.3266, 0.1501, 0.9999], ["Ga", 0.5006, 0.5024, 0.0052], ["Ga", 0.6605, 0.816, 0.9981], ["Ga", 0.5197, 0.0052, 0.001], ["Ga", 0.6697, 0.3457, 0.9998], ["Ga", 0.853, 0.6756, 0.9987], ["Ga", 0.8428, 0.1713, 0.006], ["N", 0.1608, 0.6728, 0.0107], ["N", 0.3532, 0.0032, 0.0155], ["N", 0.1701, 0.1689, 0.013], ["N", 0.3385, 0.5136, 0.0138], ["N", 0.5036, 0.8312, 0.0128], ["N", 0.4931, 0.3282, 0.0127], ["N", 0.6779, 0.6622, 0.0138], ["N", 0.8232, 0.9925, 0.0133], ["N", 0.6777, 0.1807, 0.0133], ["N", 0.842, 0.5048, 0.0123], ["N", 0.0073, 0.8491, 0.0125], ["N", 0.016, 0.3345, 0.0138], ["Ga", 0.1654, 0.6675, 0.0519], ["Ga", 0.3354, 1.0, 0.0544], ["Ga", 0.1666, 0.1671, 0.0528], ["Ga", 0.3323, 0.5015, 0.0537], ["Ga", 0.5001, 0.8323, 0.0529], ["Ga", 0.4986, 0.3311, 0.0535], ["Ga", 0.6696, 0.6675, 0.0538], ["Ga", 0.8322, 0.9973, 0.0535], ["Ga", 0.6668, 0.1683, 0.0539], ["Ga", 0.8353, 0.5013, 0.0526], ["Ga", 0.001, 0.8356, 0.0528], ["Ga", 0.0038, 0.3355, 0.0537], ["N", 0.0, 0.5, 0.0663], ["N", 0.1667, 0.8333, 0.0663], ["N", 0.0, 0.0, 0.0663], ["N", 0.1667, 0.3333, 0.0663], ["N", 0.3333, 0.6667, 0.0663], ["N", 0.3333, 0.1667, 0.0663], ["N", 0.5, 0.5, 0.0663], ["N", 0.6667, 0.8333, 0.0663], ["N", 0.5, 0.0, 0.0663], ["N", 0.6667, 0.3333, 0.0663], ["N", 0.8333, 0.6667, 0.0663], ["N", 0.8333, 0.1667, 0.0663], ["Ga", 0.0, 0.5, 0.1064], ["Ga", 0.1667, 0.8333, 0.1064], ["Ga", 0.0, 0.0, 0.1064], ["Ga", 0.1667, 0.3333, 0.1064], ["Ga", 0.3333, 0.6667, 0.1064], ["Ga", 0.3333, 0.1667, 0.1064], ["Ga", 0.5, 0.5, 0.1064], ["Ga", 0.6667, 0.8333, 0.1064], ["Ga", 0.5, 0.0, 0.1064], ["Ga", 0.6667, 0.3333, 0.1064], ["Ga", 0.8333, 0.6667, 0.1064], ["Ga", 0.8333, 0.1667, 0.1064], ["N", 0.1667, 0.6667, 0.1196], ["N", 0.3333, 1.0, 0.1196], ["N", 0.1667, 0.1667, 0.1196], ["N", 0.3333, 0.5, 0.1196], ["N", 0.5, 0.8333, 0.1196], ["N", 0.5, 0.3333, 0.1196], ["N", 0.6667, 0.6667, 0.1196], ["N", 0.8333, 1.0, 0.1196], ["N", 0.6667, 0.1667, 0.1196], ["N", 0.8333, 0.5, 0.1196], ["N", 0.0, 0.8333, 0.1196], ["N", 1.0, 0.3333, 0.1196], ["Ga", 0.1667, 0.6667, 0.1597], ["Ga", 0.3333, 1.0, 0.1597], ["Ga", 0.1667, 0.1667, 0.1597], ["Ga", 0.3333, 0.5, 0.1597], ["Ga", 0.5, 0.8333, 0.1597], ["Ga", 0.5, 0.3333, 0.1597], ["Ga", 0.6667, 0.6667, 0.1597], ["Ga", 0.8333, 1.0, 0.1597], ["Ga", 0.6667, 0.1667, 0.1597], ["Ga", 0.8333, 0.5, 0.1597], ["Ga", 0.0, 0.8333, 0.1597], ["Ga", 1.0, 0.3333, 0.1597], ["N", 0.0, 0.5, 0.1728], ["N", 0.1667, 0.8333, 0.1728], ["N", 0.0, 0.0, 0.1728], ["N", 0.1667, 0.3333, 0.1728], ["N", 0.3333, 0.6667, 0.1728], ["N", 0.3333, 0.1667, 0.1728], ["N", 0.5, 0.5, 0.1728], ["N", 0.6667, 0.8333, 0.1728], ["N", 0.5, 0.0, 0.1728], ["N", 0.6667, 0.3333, 0.1728], ["N", 0.8333, 0.6667, 0.1728], ["N", 0.8333, 0.1667, 0.1728], ["Ga", 0.0, 0.5, 0.2129], ["Ga", 0.1667, 0.8333, 0.2129], ["Ga", 0.0, 0.0, 0.2129], ["Ga", 0.1667, 0.3333, 0.2129], ["Ga", 0.3333, 0.6667, 0.2129], ["Ga", 0.3333, 0.1667, 0.2129], ["Ga", 0.5, 0.5, 0.2129], ["Ga", 0.6667, 0.8333, 0.2129], ["Ga", 0.5, 0.0, 0.2129], ["Ga", 0.6667, 0.3333, 0.2129], ["Ga", 0.8333, 0.6667, 0.2129], ["Ga", 0.8333, 0.1667, 0.2129], ["N", 0.1667, 0.6667, 0.226], ["N", 0.3333, 1.0, 0.226], ["N", 0.1667, 0.1667, 0.226], ["N", 0.3333, 0.5, 0.226], ["N", 0.5, 0.8333, 0.226], ["N", 0.5, 0.3333, 0.226], ["N", 0.6667, 0.6667, 0.226], ["N", 0.8333, 1.0, 0.226], ["N", 0.6667, 0.1667, 0.226], ["N", 0.8333, 0.5, 0.226], ["N", 0.0, 0.8333, 0.226], ["N", 1.0, 0.3333, 0.226], ["H", 0.3333, 1.0, 0.2469], ["H", 0.1667, 0.1667, 0.2469], ["H", 0.3333, 0.5, 0.2469], ["H", 0.5, 0.8333, 0.2469], ["H", 0.6667, 0.6667, 0.2469], ["H", 0.6667, 0.1667, 0.2469], ["H", 0.8333, 0.5, 0.2469], ["H", 0.0, 0.8333, 0.2469], ["H", 1.0, 0.3333, 0.2469], ["N", 0.9673, 0.4113, 0.9604], ["Lu", 0.1644, 0.6947, 0.6407], ["Lu", 0.0524, 0.1884, 0.8284], ["O", 0.3861, 0.5858, 0.9136], ["Sr", 0.7422, 0.5726, 0.8205], ["O", 0.1474, 0.1791, 0.7425], ["Lu", 0.1798, 0.1477, 0.9427], ["N", 0.5526, 0.1595, 0.7285], ["O", 0.8281, 0.1953, 0.6142], ["O", 0.9495, 0.9525, 0.8366], ["N", 0.2484, 0.0207, 0.9668], ["O", 0.6119, 0.3123, 0.665], ["O", 0.0532, 0.3001, 0.9117], ["Lu", 0.6799, 0.1922, 0.69], ["Sr", 0.5098, 0.16, 0.9404], ["O", 0.5152, 0.1819, 0.8643], ["N", 0.6932, 0.8274, 0.6183], ["N", 0.2818, 0.6995, 0.794], ["Lu", 0.8331, 0.8498, 0.941], ["N", 0.897, 0.2018, 0.8543], ["O", 0.0473, 0.6337, 0.9132], ["Lu", 0.9968, 0.4942, 0.7116], ["N", 0.6319, 0.0259, 0.7925], ["Lu", 0.8438, 0.5019, 0.9397], ["O", 0.6044, 0.3374, 0.7976], ["N", 0.8562, 0.8912, 0.7283], ["O", 0.0532, 0.4981, 0.6131], ["O", 0.1788, 0.2695, 0.6659], ["Sr", 0.0614, 0.3268, 0.7647], ["Lu", 0.7242, 0.321, 0.7528], ["O", 0.877, 0.2188, 0.6675], ["O", 0.1291, 0.7209, 0.7267], ["Lu", 0.6294, 0.3931, 0.884], ["O", 0.6501, 0.3812, 0.9634], ["O", 0.6833, 0.5418, 0.9161], ["O", 0.3457, 0.7511, 0.6117], ["O", 0.349, 0.1824, 0.6153], ["Sr", 0.9846, 0.1379, 0.7016], ["O", 0.942, 0.9765, 0.6552], ["Lu", 0.5242, 0.8381, 0.9404], ["O", 0.3717, 0.9309, 0.9126], ["N", 0.9928, 0.7413, 0.6075], ["Lu", 0.1591, 0.0976, 0.6416], ["O", 0.2117, 0.8674, 0.8604], ["Sr", 0.9749, 0.6818, 0.7672], ["O", 0.0032, 0.6906, 0.8242], ["Sr", 0.6608, 0.5022, 0.6947], ["O", 0.7621, 0.2909, 0.9114], ["O", 0.8455, 0.6444, 0.6664], ["Lu", 0.2798, 0.6939, 0.75], ["Sr", 0.8317, 0.438, 0.6382], ["Sr", 0.4391, 0.6045, 0.8158], ["Lu", 0.2893, 0.0523, 0.8837], ["Lu", 0.4937, 0.3825, 0.6356], ["N", 0.6781, 0.7269, 0.7948], ["Sr", 0.6417, 0.0513, 0.8775], ["O", 0.5841, 0.0196, 0.9646], ["Sr", 0.3385, 0.119, 0.7586], ["N", 0.0984, 0.9632, 0.9116], ["Sr", 0.7622, 0.2483, 0.8161], ["O", 0.911, 0.7069, 0.9606], ["O", 0.1164, 0.5563, 0.8618], ["O", 0.2307, 0.1678, 0.8512], ["Lu", 0.1654, 0.8387, 0.9356], ["Sr", 0.9404, 0.0237, 0.8827], ["O", 0.1842, 0.4013, 0.8161], ["N", 0.2077, 0.9157, 0.6568], ["Lu", 0.9453, 0.3698, 0.8818], ["Lu", 0.8584, 0.779, 0.6354], ["O", 0.8252, 0.4775, 0.8642], ["Sr", 0.6456, 0.7023, 0.7466], ["Lu", 0.9897, 0.0034, 0.7621], ["Lu", 0.0451, 0.3328, 0.6397], ["O", 0.4715, 0.7723, 0.732], ["O", 0.324, 0.6779, 0.6647], ["Lu", 0.7358, 0.9218, 0.8149], ["O", 0.3491, 0.047, 0.8114], ["N", 0.5359, 0.847, 0.8429], ["Lu", 0.7677, 0.0282, 0.6433], ["O", 0.9308, 0.4396, 0.7872], ["N", 0.111, 0.925, 0.7775], ["Sr", 0.303, 0.4893, 0.6917], ["N", 0.7376, 0.9636, 0.9175], ["O", 0.1757, 0.4995, 0.7308], ["N", 0.2761, 0.3752, 0.961], ["N", 0.5895, 0.9979, 0.6666], ["Lu", 0.1208, 0.9185, 0.8209], ["O", 0.3096, 0.7006, 0.9604], ["O", 0.1134, 0.2345, 0.6108], ["Lu", 0.1831, 0.491, 0.9408], ["Lu", 0.8667, 0.1787, 0.9395], ["Sr", 0.3026, 0.3835, 0.8796], ["Lu", 0.0193, 0.6803, 0.8701], ["Lu", 0.1014, 0.5509, 0.8161], ["O", 0.452, 0.5167, 0.6115], ["Lu", 0.5013, 0.5125, 0.9392], ["O", 0.0422, 0.5102, 0.6692], ["O", 0.5094, 0.5419, 0.6657], ["Sr", 0.438, 0.0266, 0.6322], ["Sr", 0.0123, 0.8277, 0.6977], ["Sr", 0.3791, 0.8745, 0.6947], ["Sr", 0.3418, 0.7444, 0.8785], ["Lu", 0.4452, 0.244, 0.8291], ["O", 0.5229, 0.4461, 0.8522], ["O", 0.8136, 0.5159, 0.7318], ["N", 0.6207, 0.7303, 0.9612], ["O", 0.3867, 0.2681, 0.9117], ["Lu", 0.4818, 0.6888, 0.6369], ["N", 0.8605, 0.273, 0.7275], ["O", 0.9333, 0.1106, 0.7927], ["Lu", 0.4344, 0.9085, 0.8114], ["N", 0.9628, 0.0575, 0.9609], ["O", 0.6547, 0.4134, 0.609], ["Sr", 0.6669, 0.0047, 0.7447]]}, "structure_after_r2scan": {"lattice_angstrom": [[9.567, 5.524, 0.0], [-9.567, 5.524, 0.0], [0.0, 0.0, 48.797]], "sites_fractional": [["Ga", 0.0142, 0.5014, 0.5759], ["Ga", 0.1433, 0.8234, 0.5769], ["Ga", 0.0007, 0.0083, 0.5686], ["Ga", 0.1588, 0.3259, 0.5769], ["Ga", 0.3344, 0.6785, 0.5767], ["Ga", 0.337, 0.1704, 0.5759], ["Ga", 0.4953, 0.5055, 0.5752], ["Ga", 0.68, 0.8332, 0.5795], ["Ga", 0.4996, 0.9967, 0.5668], ["Ga", 0.6644, 0.3478, 0.5747], ["Ga", 0.8542, 0.6741, 0.5764], ["Ga", 0.8241, 0.1701, 0.5765], ["N", 0.1687, 0.6735, 0.5616], ["N", 0.3263, 0.9941, 0.5642], ["N", 0.1732, 0.1692, 0.561], ["N", 0.324, 0.5031, 0.563], ["N", 0.5109, 0.8342, 0.5618], ["N", 0.4945, 0.3378, 0.5612], ["N", 0.6742, 0.6653, 0.5635], ["N", 0.8314, 0.0059, 0.5624], ["N", 0.6596, 0.1743, 0.5612], ["N", 0.8437, 0.5025, 0.5626], ["N", 0.9984, 0.8432, 0.5583], ["N", 0.9951, 0.328, 0.5619], ["Ga", 0.167, 0.6672, 0.5222], ["Ga", 0.3292, 0.9988, 0.5221], ["Ga", 0.1688, 0.1688, 0.5211], ["Ga", 0.3312, 0.5, 0.5229], ["Ga", 0.5015, 0.8301, 0.5216], ["Ga", 0.4994, 0.3345, 0.5218], ["Ga", 0.6684, 0.6665, 0.5231], ["Ga", 0.8308, 0.0002, 0.5219], ["Ga", 0.6682, 0.1702, 0.5212], ["Ga", 0.8357, 0.501, 0.5225], ["Ga", 0.9994, 0.8331, 0.5199], ["Ga", 0.9996, 0.3329, 0.5224], ["N", 0.0, 0.5, 0.5086], ["N", 0.1667, 0.8333, 0.5086], ["N", 0.0, 0.0, 0.5086], ["N", 0.1667, 0.3333, 0.5086], ["N", 0.3333, 0.6667, 0.5086], ["N", 0.3333, 0.1667, 0.5086], ["N", 0.5, 0.5, 0.5086], ["N", 0.6667, 0.8333, 0.5086], ["N", 0.5, 0.0, 0.5086], ["N", 0.6667, 0.3333, 0.5086], ["N", 0.8333, 0.6667, 0.5086], ["N", 0.8333, 0.1667, 0.5086], ["Ga", 0.0, 0.5, 0.4685], ["Ga", 0.1667, 0.8333, 0.4685], ["Ga", 0.0, 0.0, 0.4685], ["Ga", 0.1667, 0.3333, 0.4685], ["Ga", 0.3333, 0.6667, 0.4685], ["Ga", 0.3333, 0.1667, 0.4685], ["Ga", 0.5, 0.5, 0.4685], ["Ga", 0.6667, 0.8333, 0.4685], ["Ga", 0.5, 0.0, 0.4685], ["Ga", 0.6667, 0.3333, 0.4685], ["Ga", 0.8333, 0.6667, 0.4685], ["Ga", 0.8333, 0.1667, 0.4685], ["N", 0.1667, 0.6667, 0.4554], ["N", 0.3333, 1.0, 0.4554], ["N", 0.1667, 0.1667, 0.4554], ["N", 0.3333, 0.5, 0.4554], ["N", 0.5, 0.8333, 0.4554], ["N", 0.5, 0.3333, 0.4554], ["N", 0.6667, 0.6667, 0.4554], ["N", 0.8333, 1.0, 0.4554], ["N", 0.6667, 0.1667, 0.4554], ["N", 0.8333, 0.5, 0.4554], ["N", 0.0, 0.8333, 0.4554], ["N", 1.0, 0.3333, 0.4554], ["Ga", 0.1667, 0.6667, 0.4153], ["Ga", 0.3333, 1.0, 0.4153], ["Ga", 0.1667, 0.1667, 0.4153], ["Ga", 0.3333, 0.5, 0.4153], ["Ga", 0.5, 0.8333, 0.4153], ["Ga", 0.5, 0.3333, 0.4153], ["Ga", 0.6667, 0.6667, 0.4153], ["Ga", 0.8333, 1.0, 0.4153], ["Ga", 0.6667, 0.1667, 0.4153], ["Ga", 0.8333, 0.5, 0.4153], ["Ga", 0.0, 0.8333, 0.4153], ["Ga", 1.0, 0.3333, 0.4153], ["N", 0.0, 0.5, 0.4022], ["N", 0.1667, 0.8333, 0.4022], ["N", 0.0, 0.0, 0.4022], ["N", 0.1667, 0.3333, 0.4022], ["N", 0.3333, 0.6667, 0.4022], ["N", 0.3333, 0.1667, 0.4022], ["N", 0.5, 0.5, 0.4022], ["N", 0.6667, 0.8333, 0.4022], ["N", 0.5, 0.0, 0.4022], ["N", 0.6667, 0.3333, 0.4022], ["N", 0.8333, 0.6667, 0.4022], ["N", 0.8333, 0.1667, 0.4022], ["Ga", 0.0, 0.5, 0.3621], ["Ga", 0.1667, 0.8333, 0.3621], ["Ga", 0.0, 0.0, 0.3621], ["Ga", 0.1667, 0.3333, 0.3621], ["Ga", 0.3333, 0.6667, 0.3621], ["Ga", 0.3333, 0.1667, 0.3621], ["Ga", 0.5, 0.5, 0.3621], ["Ga", 0.6667, 0.8333, 0.3621], ["Ga", 0.5, 0.0, 0.3621], ["Ga", 0.6667, 0.3333, 0.3621], ["Ga", 0.8333, 0.6667, 0.3621], ["Ga", 0.8333, 0.1667, 0.3621], ["N", 0.1667, 0.6667, 0.349], ["N", 0.3333, 1.0, 0.349], ["N", 0.1667, 0.1667, 0.349], ["N", 0.3333, 0.5, 0.349], ["N", 0.5, 0.8333, 0.349], ["N", 0.5, 0.3333, 0.349], ["N", 0.6667, 0.6667, 0.349], ["N", 0.8333, 1.0, 0.349], ["N", 0.6667, 0.1667, 0.349], ["N", 0.8333, 0.5, 0.349], ["N", 0.0, 0.8333, 0.349], ["N", 1.0, 0.3333, 0.349], ["H", 0.3333, 1.0, 0.3281], ["H", 0.1667, 0.1667, 0.3281], ["H", 0.3333, 0.5, 0.3281], ["H", 0.5, 0.8333, 0.3281], ["H", 0.6667, 0.6667, 0.3281], ["H", 0.6667, 0.1667, 0.3281], ["H", 0.8333, 0.5, 0.3281], ["H", 0.0, 0.8333, 0.3281], ["H", 1.0, 0.3333, 0.3281], ["Ga", 0.99, 0.4802, 0.9969], ["Ga", 0.1749, 0.8567, 0.9998], ["Ga", 0.9877, 0.0053, 0.9983], ["Ga", 0.1822, 0.3347, 0.9976], ["Ga", 0.3219, 0.6672, 0.9985], ["Ga", 0.3183, 0.1446, 0.9996], ["Ga", 0.4999, 0.503, 0.004], ["Ga", 0.6526, 0.8105, 0.9982], ["Ga", 0.5146, 0.0012, 0.0012], ["Ga", 0.6609, 0.335, 0.0003], ["Ga", 0.8467, 0.6685, 0.999], ["Ga", 0.8413, 0.1695, 0.0037], ["N", 0.1542, 0.6679, 0.0106], ["N", 0.3488, 0.0005, 0.0154], ["N", 0.1625, 0.1621, 0.0131], ["N", 0.3351, 0.5081, 0.0135], ["N", 0.4954, 0.8254, 0.0127], ["N", 0.4866, 0.3256, 0.0125], ["N", 0.6755, 0.6608, 0.014], ["N", 0.8158, 0.9888, 0.0137], ["N", 0.674, 0.1742, 0.0135], ["N", 0.8337, 0.4973, 0.0126], ["N", 0.0009, 0.8426, 0.0126], ["N", 0.0127, 0.3308, 0.014], ["Ga", 0.1642, 0.6669, 0.0517], ["Ga", 0.3352, 1.0, 0.0542], ["Ga", 0.1657, 0.1665, 0.0528], ["Ga", 0.3321, 0.501, 0.0534], ["Ga", 0.4993, 0.8316, 0.0528], ["Ga", 0.4976, 0.3312, 0.0531], ["Ga", 0.6693, 0.6672, 0.0537], ["Ga", 0.8311, 0.9976, 0.0533], ["Ga", 0.6672, 0.1676, 0.0536], ["Ga", 0.8343, 0.5004, 0.0526], ["Ga", 1.0, 0.8349, 0.0527], ["Ga", 0.0029, 0.3343, 0.0535], ["N", 0.0, 0.5, 0.0663], ["N", 0.1667, 0.8333, 0.0663], ["N", 0.0, 0.0, 0.0663], ["N", 0.1667, 0.3333, 0.0663], ["N", 0.3333, 0.6667, 0.0663], ["N", 0.3333, 0.1667, 0.0663], ["N", 0.5, 0.5, 0.0663], ["N", 0.6667, 0.8333, 0.0663], ["N", 0.5, 0.0, 0.0663], ["N", 0.6667, 0.3333, 0.0663], ["N", 0.8333, 0.6667, 0.0663], ["N", 0.8333, 0.1667, 0.0663], ["Ga", 0.0, 0.5, 0.1064], ["Ga", 0.1667, 0.8333, 0.1064], ["Ga", 0.0, 0.0, 0.1064], ["Ga", 0.1667, 0.3333, 0.1064], ["Ga", 0.3333, 0.6667, 0.1064], ["Ga", 0.3333, 0.1667, 0.1064], ["Ga", 0.5, 0.5, 0.1064], ["Ga", 0.6667, 0.8333, 0.1064], ["Ga", 0.5, 0.0, 0.1064], ["Ga", 0.6667, 0.3333, 0.1064], ["Ga", 0.8333, 0.6667, 0.1064], ["Ga", 0.8333, 0.1667, 0.1064], ["N", 0.1667, 0.6667, 0.1196], ["N", 0.3333, 1.0, 0.1196], ["N", 0.1667, 0.1667, 0.1196], ["N", 0.3333, 0.5, 0.1196], ["N", 0.5, 0.8333, 0.1196], ["N", 0.5, 0.3333, 0.1196], ["N", 0.6667, 0.6667, 0.1196], ["N", 0.8333, 1.0, 0.1196], ["N", 0.6667, 0.1667, 0.1196], ["N", 0.8333, 0.5, 0.1196], ["N", 0.0, 0.8333, 0.1196], ["N", 1.0, 0.3333, 0.1196], ["Ga", 0.1667, 0.6667, 0.1597], ["Ga", 0.3333, 1.0, 0.1597], ["Ga", 0.1667, 0.1667, 0.1597], ["Ga", 0.3333, 0.5, 0.1597], ["Ga", 0.5, 0.8333, 0.1597], ["Ga", 0.5, 0.3333, 0.1597], ["Ga", 0.6667, 0.6667, 0.1597], ["Ga", 0.8333, 1.0, 0.1597], ["Ga", 0.6667, 0.1667, 0.1597], ["Ga", 0.8333, 0.5, 0.1597], ["Ga", 0.0, 0.8333, 0.1597], ["Ga", 1.0, 0.3333, 0.1597], ["N", 0.0, 0.5, 0.1728], ["N", 0.1667, 0.8333, 0.1728], ["N", 0.0, 0.0, 0.1728], ["N", 0.1667, 0.3333, 0.1728], ["N", 0.3333, 0.6667, 0.1728], ["N", 0.3333, 0.1667, 0.1728], ["N", 0.5, 0.5, 0.1728], ["N", 0.6667, 0.8333, 0.1728], ["N", 0.5, 0.0, 0.1728], ["N", 0.6667, 0.3333, 0.1728], ["N", 0.8333, 0.6667, 0.1728], ["N", 0.8333, 0.1667, 0.1728], ["Ga", 0.0, 0.5, 0.2129], ["Ga", 0.1667, 0.8333, 0.2129], ["Ga", 0.0, 0.0, 0.2129], ["Ga", 0.1667, 0.3333, 0.2129], ["Ga", 0.3333, 0.6667, 0.2129], ["Ga", 0.3333, 0.1667, 0.2129], ["Ga", 0.5, 0.5, 0.2129], ["Ga", 0.6667, 0.8333, 0.2129], ["Ga", 0.5, 0.0, 0.2129], ["Ga", 0.6667, 0.3333, 0.2129], ["Ga", 0.8333, 0.6667, 0.2129], ["Ga", 0.8333, 0.1667, 0.2129], ["N", 0.1667, 0.6667, 0.226], ["N", 0.3333, 1.0, 0.226], ["N", 0.1667, 0.1667, 0.226], ["N", 0.3333, 0.5, 0.226], ["N", 0.5, 0.8333, 0.226], ["N", 0.5, 0.3333, 0.226], ["N", 0.6667, 0.6667, 0.226], ["N", 0.8333, 1.0, 0.226], ["N", 0.6667, 0.1667, 0.226], ["N", 0.8333, 0.5, 0.226], ["N", 0.0, 0.8333, 0.226], ["N", 1.0, 0.3333, 0.226], ["H", 0.3333, 1.0, 0.2469], ["H", 0.1667, 0.1667, 0.2469], ["H", 0.3333, 0.5, 0.2469], ["H", 0.5, 0.8333, 0.2469], ["H", 0.6667, 0.6667, 0.2469], ["H", 0.6667, 0.1667, 0.2469], ["H", 0.8333, 0.5, 0.2469], ["H", 0.0, 0.8333, 0.2469], ["H", 1.0, 0.3333, 0.2469], ["N", 0.9413, 0.3867, 0.9616], ["Lu", 0.1715, 0.7013, 0.6392], ["Lu", 0.0071, 0.1431, 0.8266], ["O", 0.3469, 0.5496, 0.9118], ["Sr", 0.721, 0.5149, 0.8169], ["O", 0.1539, 0.185, 0.7424], ["Lu", 0.1539, 0.128, 0.9427], ["N", 0.5815, 0.1541, 0.7289], ["O", 0.7595, 0.1551, 0.6117], ["O", 0.9091, 0.9122, 0.8339], ["N", 0.229, 0.0051, 0.9672], ["O", 0.6213, 0.2958, 0.6642], ["O", 0.0207, 0.2747, 0.9111], ["Lu", 0.699, 0.1878, 0.6909], ["Sr", 0.4836, 0.1402, 0.9388], ["O", 0.4768, 0.147, 0.8697], ["N", 0.7147, 0.8292, 0.6173], ["N", 0.24, 0.6376, 0.7918], ["Lu", 0.8162, 0.8393, 0.9415], ["N", 0.8523, 0.1578, 0.8528], ["O", 0.0175, 0.6062, 0.9142], ["Lu", 0.0314, 0.5091, 0.7095], ["N", 0.5761, 0.9465, 0.7875], ["Lu", 0.816, 0.4732, 0.9393], ["O", 0.5546, 0.2758, 0.8002], ["N", 0.8771, 0.8951, 0.7286], ["O", 0.0689, 0.4965, 0.6119], ["O", 0.2521, 0.2841, 0.6634], ["Sr", 0.0761, 0.329, 0.7642], ["Lu", 0.7633, 0.3318, 0.7489], ["O", 0.9347, 0.2367, 0.6614], ["O", 0.1765, 0.7337, 0.7267], ["Lu", 0.5948, 0.3643, 0.8834], ["O", 0.6325, 0.3504, 0.9639], ["O", 0.6434, 0.5012, 0.9171], ["O", 0.3608, 0.7537, 0.612], ["O", 0.3542, 0.1734, 0.6141], ["Sr", 0.0082, 0.1421, 0.701], ["O", 0.9701, 0.9727, 0.6558], ["Lu", 0.5023, 0.827, 0.9412], ["O", 0.3411, 0.9, 0.9145], ["N", 0.0076, 0.7464, 0.6077], ["Lu", 0.1869, 0.079, 0.6441], ["O", 0.1717, 0.829, 0.864], ["Sr", 0.0212, 0.6827, 0.7687], ["O", 0.9854, 0.656, 0.8239], ["Sr", 0.6926, 0.4978, 0.6923], ["O", 0.7366, 0.2653, 0.9121], ["O", 0.8775, 0.6507, 0.6674], ["Lu", 0.315, 0.6859, 0.7495], ["Sr", 0.843, 0.4047, 0.6365], ["Sr", 0.4138, 0.5478, 0.8173], ["Lu", 0.2516, 0.0171, 0.8864], ["Lu", 0.4917, 0.3761, 0.6372], ["N", 0.6462, 0.6671, 0.7947], ["Sr", 0.604, 0.0123, 0.8759], ["O", 0.5706, 0.0109, 0.9642], ["Sr", 0.378, 0.0933, 0.765], ["N", 0.0519, 0.9298, 0.9141], ["Sr", 0.7157, 0.178, 0.8098], ["O", 0.895, 0.6884, 0.9605], ["O", 0.0828, 0.5158, 0.8629], ["O", 0.1865, 0.1144, 0.8517], ["Lu", 0.1219, 0.808, 0.9371], ["Sr", 0.894, 0.9726, 0.8805], ["O", 0.1544, 0.3588, 0.82], ["N", 0.2427, 0.9184, 0.6577], ["Lu", 0.9043, 0.3271, 0.8804], ["Lu", 0.8693, 0.7741, 0.6365], ["O", 0.7895, 0.4429, 0.8638], ["Sr", 0.6772, 0.6819, 0.7459], ["Lu", 0.0048, 0.0059, 0.7624], ["Lu", 0.1263, 0.3765, 0.6434], ["O", 0.494, 0.729, 0.727], ["O", 0.3235, 0.6371, 0.6629], ["Lu", 0.698, 0.8616, 0.8123], ["O", 0.3329, 0.9933, 0.8184], ["N", 0.5056, 0.7975, 0.8433], ["Lu", 0.8009, 0.0388, 0.6416], ["O", 0.8955, 0.3968, 0.7872], ["N", 0.1173, 0.9211, 0.7808], ["Sr", 0.3655, 0.5037, 0.6967], ["N", 0.7116, 0.9411, 0.9178], ["O", 0.1984, 0.4962, 0.7291], ["N", 0.2519, 0.3566, 0.9606], ["N", 0.6243, 0.9955, 0.6677], ["Lu", 0.0975, 0.8898, 0.824], ["O", 0.2923, 0.6735, 0.9604], ["O", 0.1046, 0.2403, 0.6108], ["Lu", 0.1531, 0.4654, 0.9401], ["Lu", 0.8356, 0.1553, 0.9386], ["Sr", 0.2541, 0.3437, 0.8781], ["Lu", 0.9858, 0.6394, 0.8705], ["Lu", 0.0669, 0.502, 0.8174], ["O", 0.4534, 0.5108, 0.6118], ["Lu", 0.47, 0.4998, 0.9384], ["O", 0.0505, 0.5246, 0.6673], ["O", 0.553, 0.557, 0.664], ["Sr", 0.4942, 0.0562, 0.6326], ["Sr", 0.0321, 0.8261, 0.6996], ["Sr", 0.3924, 0.8583, 0.6919], ["Sr", 0.3075, 0.7087, 0.88], ["Lu", 0.4043, 0.1949, 0.8323], ["O", 0.4821, 0.4047, 0.8523], ["O", 0.8499, 0.5353, 0.731], ["N", 0.5965, 0.7098, 0.9619], ["O", 0.3339, 0.2253, 0.9117], ["Lu", 0.5021, 0.691, 0.6368], ["N", 0.8894, 0.2861, 0.7227], ["O", 0.8996, 0.0894, 0.7892], ["Lu", 0.3948, 0.8428, 0.8116], ["N", 0.9375, 0.0423, 0.9619], ["O", 0.6557, 0.3997, 0.6101], ["Sr", 0.6778, 0.9812, 0.7418]]}, "definitions": "The barrier for holes is the channel's valence edge less the insulator's, and that for electrons is the insulator's conduction edge less the channel's. By our own rule, the glass's valence edge passes over one filled level for every 20 anions, which in oxides usually puts it 0.2 to 0.7 eV under the highest, and with nitrogen can put it further. Its conduction edge passes over up to as many empty levels that are spread over fewer than ten atoms.", "notes_on_the_results": {"caveats": ["Half or more of this design's stacks partly crystallised, so its mean barriers aren't those of a wholly amorphous insulator."]}, "run_times": ["r²SCAN and HSE06 on the channel's crystal (4 atoms): 11 s on 16 vCPUs (Intel Xeon).", "melt, quench and vibrations of the glass with PET-MAD, 6 runs (100 atoms): 1,639 to 1,878 s each on 4 vCPUs (AMD EPYC).", "r²SCAN relaxation of the glass in the DFT code, 6 runs (100 atoms): 464 to 709 s each on 16 vCPUs (AMD EPYC, Intel Xeon).", "levels of the glass in the DFT code, once with HSE06 and twice with dielectric-dependent PBE0, 6 runs (100 atoms): 553 to 1,160 s each on 16 vCPUs (AMD EPYC, Intel Xeon).", "melt and quench of the insulator on the channel with PET-MAD, 10 runs (282 atoms): 758 to 1,729 s each on 16 vCPUs (AMD EPYC, Intel Xeon).", "r²SCAN relaxation of the stack in the DFT code, 10 runs (372 atoms): 607 to 1,514 s each on 16 vCPUs (AMD EPYC, Intel Xeon)."]}